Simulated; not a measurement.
{"formula": "AgCdInS3", "space_group": "Cm", "property": "point defect", "of": {"defect": "Mg on In's site"}, "method": {"name": "r²SCAN+rVV10 supercell at one k-point, searched from several starting structures in PBEsol, corrected for its size, and set against HSE06's band edges", "program": "VASP 6.6.1, with our DFT code for the band edges and the permittivity, and pydefect 0.10.1 for the correction", "known_error": "Twenty-four acceptors' levels were 0.26 eV from measured ones on average, and mostly too deep; formation energies were 0.5 eV off for Schottky and Frenkel pairs, nearly all in halides, and a like calculation of neutral oxygen vacancies was 0.8 eV off."}, "notes": ["Charges from +3 to −1 were calculated, in a supercell of 48 atoms whose images lie 10.0 Å apart. There, at one mean-value k-point, away from Γ, VASP relaxed 15 defect structures with PBEsol, and then, with r²SCAN+rVV10, the best at each charge that the defect held. A relaxation stops, often at its first step in the second functional, once it is predicted to gain under 4 meV more in the first or 8 meV in the second, and that gain is counted. One that runs out of steps may have up to 50 meV left. The size correction (after Kumagai and Oba) uses a static permittivity of 9.2 to 10.3 by axis.", "Only the nearest neighbours are listed, so longer bonds may be left out.", "The remaining notes are on the crystal's structure and ground state.", "r²SCAN+rVV10 puts Cu's and Ag's filled d levels too high, so such a compound's gap is typically 0.6 to 1.1 eV too narrow, and can close."], "caution": "Some of these results are doubtful; see the notes after them.", "structure": {"cell": {"a": 13.647, "b": 4.076, "c": 5.87, "beta": 115.59}, "sites": [["Ag", "2a", 0, 0, 0], ["Cd", "2a", 0.3358, 0, 0.3373], ["In", "2a", 0.6627, 0, 0.6511], ["S", "2a", 0.167, 0, 0.9073], ["S", "2a", 0.5004, 0, 0.2547], ["S", "2a", 0.829, 0, 0.5848]], "relaxed_in": "r²SCAN+rVV10", "starting_structure": "a calculated one, made by putting other elements into a structure from the Materials Project or the Crystallography Open Database and relaxing it with the learned potential PET-OMat"}, "values": {"host_band_gap_eV": 1.25, "stable_charges": [0, -1], "further_charges_may_be_stable": true, "transition_levels": [{"charges": "0/-1", "above_valence_band_eV": null, "below_conduction_band_eV": null}], "formation_energy_with_fermi_level_at_valence_band_top_eV": {"+1": 1.63, "0": null, "-1": 1.05}, "formation_energy_with_fermi_level_in_mid_gap_eV": 0.43, "growth_for_these_energies": {"favours_the_defect": "most", "chemical_potentials_from_elements_at_0_K_eV": {"Mg": -3.32, "In": -1.96}, "in_equilibrium_with": ["the phases into which the crystal would decompose, in its place", "solid Ag₂S from the Materials Project", "solid CdS from the Materials Project", "solid CdIn₂S₄ from the Materials Project", "solid AgS₂ (structure by analogy)", "solid MgS from the Materials Project"]}}, "ground_state": {"method": "r²SCAN+rVV10", "program": "our DFT code", "energy_above_hull_meV_per_atom": 20, "magnetic_order": "none"}, "notes_on_the_results": {"notes": ["Aligned by the mean electrostatic potential, HSE06's valence-band top lies 0.46 eV below r²SCAN+rVV10's, and its conduction-band bottom 0.24 eV above r²SCAN+rVV10's, whose gap is 0.55 eV with the supercell's settings. Unless it is said below, a deep level stays put while those edges move, so its depth changes by that edge's shift.", "The level (0/−1) isn't settled: at a charge of 0, the search for a trapped hole found only one that has at most a quarter of its orbital on any one atom, and whose depth this method can't give. Such a carrier can still be a small polaron that one atom shares with its neighbours. By r²SCAN or r²SCAN+rVV10, with the self-interaction taken out, most that we examined had over two thirds of their orbital on seven atoms. It isn't known whether the defect can turn positive.", "At a charge of −1, it has 4 S at 2.36 to 2.47 Å, where In had 4 S at 2.42 to 2.52 Å.", "At a charge of +1 it or the atoms near it can rearrange, but the best such structure that was found misses being stable by 0.72 eV where it comes nearest: it has 4 S at 2.38 to 2.49 Å, where In had 4 S at 2.42 to 2.52 Å, and lies 0.5 Å off the site, and 2 S atoms have moved 0.9 to 1.1 Å off their sites, and two S have formed a bond of 2.12 Å.", "These energies put the crystal 20 meV per atom above its competing phases of other formulas, which is within the functional's error, so it is taken as level with them, which narrows the chemical potentials' range or fixes them.", "These further numbers aren't settled. A state at a charge of 0 isn't counted, since a carrier might trap itself more deeply. If it is counted, then by r²SCAN+rVV10's own states, at +2, +1, 0 and −1, (0/−1) lies 0.11 eV inside the valence band. A carrier in a wide orbital is counted from its band edge there, and moves with it from r²SCAN to HSE06. The energy of a hole in a wide orbital depends on the cell. At its one k-point, the perfect crystal's highest filled level lies 0.33 eV below the valence-band top. At a charge of 0 the search for a trapped hole found one that is bound by 0.32 eV, but only 20% of it lies on its leading atom. The distortion that traps the hole costs 0.16 eV, so that its light would peak at 0.77 eV.", "These numbers aren't settled, and are only for information. With the Fermi level at the valence-band top, the formation energy came out at 0.91 eV or less at a charge of 0. A bound isn't a run's energy, but that of the next charge with a weakly bound carrier added.", "With the Fermi level at the valence-band top, the formation energy is 2.19 eV at a charge of +2. By these runs that charge is never stable, and in a larger cell the defect may not keep it.", "With the Fermi level less than 0.20 eV below the conduction-band bottom its energy is below zero, so it would form until it had pushed the Fermi level back."]}, "run_times": {"this_property": ["Our DFT code, r²SCAN single point, 2 runs (6 atoms): 6 s (64 k-points) and 18 s (243 k-points) on 4 vCPUs (Intel Xeon).", "Our DFT code, r²SCAN single point with band energies, 2 runs (6 atoms, 144 k-points): 10 s (bands at 10 k-points) and 29 s (bands at 283 k-points) on 4 vCPUs (Intel Xeon).", "Our DFT code, HSE06 single point with band energies (6 atoms, 135 k-points, bands at 1 k-point): 2.4 min on 16 vCPUs (Intel Xeon).", "Our DFT code, r²SCAN single point with band energies (6 atoms, 135 k-points, bands at 4 k-points): 5 s on 4 vCPUs (Intel Xeon 6975P-C).", "Our DFT code, r²SCAN DFPT Γ-point phonons, permittivity and Born charges with their ground state (6 atoms, 243 k-points, further k-points of its own for the field's response): 7 s on one H100 GPU.", "pydefect, finite-size charge corrections, 22 runs: 2 to 3 s each on 4 vCPUs, summing to 53 s.", "Its runs, timed or not, include those on the perfect crystal, and any on an element, but not those behind its hull of competing phases."]}}